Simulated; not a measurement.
{"formula": "Sc2PtGe", "space_group": "P2_1/m", "property": "plasma frequency and Fermi velocity", "method": {"name": "r²SCAN", "program": "The DFT code and BoltzTraP2 26.3.1", "known_error": "In our tests on 28 metals, its plasma frequencies missed the measured ones by 13% in the median and were mostly too high, most of all in the magnets Fe and FeSn, at 1.7 and 2.6 times the measured."}, "notes": ["BoltzTraP2 interpolated the bands from 7520 irreducible k-points. The sums over the Fermi surface are at 300 K, without spin–orbit coupling. The plasma frequency is Drude's, unscreened. All electrons are taken to have one mean free path λ, which isn't calculated. Correlations that make electrons heavier are left out."], "structure": {"cell": {"a": 5.446, "b": 4.182, "c": 7.156, "beta": 110.39}, "sites": [["Sc", "2e", 0.2041, 0.25, 0.4401], ["Sc", "2e", 0.2291, 0.25, 0.9139], ["Pt", "2e", 0.6489, 0.25, 0.2922], ["Ge", "2e", 0.6855, 0.25, 0.7912]], "relaxed_in": "r²SCAN", "starting_structure": "a calculated one from the Open Quantum Materials Database"}, "values": {"plasma_frequency_eV": 2.04, "rms_fermi_velocity_1e5_m_per_s": 5.1, "resistivity_times_mean_free_path_1e-16_ohm_m2": 66.2, "lowest_plasma_frequency_eV": 0.78, "highest_plasma_frequency_eV": 3.23, "resistivity_times_mean_free_path_along_best_axis_1e-16_ohm_m2": 28.7, "resistivity_times_mean_free_path_along_worst_axis_1e-16_ohm_m2": 294}, "ground_state": {"method": "r²SCAN", "program": "dft", "energy_above_hull_meV_per_atom": 0, "magnetic_order": "none"}, "notes_on_the_results": {"notes": ["The plasma frequency is 3.23 eV along c, 1.20 along b and 0.78 normal to the bc plane, with a root mean square of 2.04. On their own k-mesh, these sums have 0.12 states per eV and atom at the Fermi level.", "The resistivity times λ is 28.7 × 10⁻¹⁶ Ω m² along c, 141 along b and 294 normal to the bc plane, with a harmonic mean of 66.2."]}, "run_times": {"this_property": ["r²SCAN single point with band energies, 14 runs (8 atoms, 294 k-points): from 11 s (bands at 380 k-points) to 40 s (bands at 1,504 k-points) on 16 vCPUs (AMD EPYC), summing to 5.4 min.", "BoltzTraP2, band interpolation and Boltzmann transport, 4 runs (8 atoms, 7 bands): from 4 s (144 irreducible k-points) to 36 s (2,714 irreducible k-points) on 4 vCPUs (Intel Xeon), summing to 51 s.", "BoltzTraP2, band interpolation and Boltzmann transport (8 atoms, 7 bands, 7,520 irreducible k-points): 2.9 min on 32 vCPUs (AMD EPYC).", "Together these used 3.0 vCPU-hours."]}}